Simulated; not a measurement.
{"formula": "Zn2As2O7", "space_group": "C2/m", "property": "effective masses", "method": {"name": "r²SCAN without spin–orbit coupling or phonons, as the bare bands' conductivity masses, averaged over each edge's carriers at 300 K", "program": "The DFT code and BoltzTraP2 26.3.1", "known_error": "In our tests against HSE06 with spin–orbit coupling, r²SCAN's mean masses were 8% off for the electrons of 12 semiconductors and 13% off for the holes of nine, which were mostly too light."}, "notes": ["A carrier's mass is the harmonic mean over directions.", "The distance to the next band is the least at one k-point, among the states within 0.1 eV of the edge.", "Coordinates of k are in the reciprocal axes of the conventional cell.", "The remaining notes are on the crystal's structure and ground state.", "The gap in r²SCAN is typically 20 to 30% too narrow, by our tests."], "structure": {"cell": {"a": 6.678, "b": 8.447, "c": 4.794, "beta": 104.77}, "sites": [["Zn", "4g", 0, 0.3079, 0], ["As", "4i", 0.2299, 0, 0.4036], ["O", "2c", 0, 0, 0.5], ["O", "4i", 0.4043, 0, 0.7265], ["O", "8j", 0.2309, 0.1656, 0.2121]], "relaxed_in": "r²SCAN", "starting_structure": "a calculated one from the Materials Project"}, "values": {"electron_mass_mₑ": 0.32, "electron_masses_by_direction_mₑ": {"at 13° from c": 0.31, "at 13° from the normal to the bc plane": 0.32, "along b": 0.33}, "electron_density_of_states_mass_mₑ": 0.32, "effective_density_of_conduction_states_at_300_K_per_cm3": 4.4e+18, "conduction_bottom_at": "Γ", "distance_to_the_next_conduction_band_eV": 4.3, "hole_mass_mₑ": 1.6, "hole_masses_by_direction_mₑ": {"along b": 0.91, "at 15° from [101]": 1.6, "at 4° from [10−1]": 7.2}, "hole_density_of_states_mass_mₑ": 2.3, "effective_density_of_valence_states_at_300_K_per_cm3": 8.5e+19, "valence_top_at": "zone-boundary point k = (0, 0, 0.5)", "distance_to_the_next_valence_band_eV": 0.51}, "ground_state": {"method": "r²SCAN", "program": "dft", "energy_above_hull_meV_per_atom": 10, "magnetic_order": "none"}, "notes_on_the_results": {"notes": ["The remaining notes are on the crystal's structure and ground state.", "Another structure of this formula, a measured one (COD 2104874) in space group C2/c, lies 10 meV per atom below the crystal."]}, "run_times": {"this_property": ["r²SCAN single point with band energies (11 atoms, 80 k-points, bands at 113 k-points): 15 s on 4 vCPUs (AMD EPYC).", "r²SCAN single point with band energies, 4 runs (11 atoms, 80 k-points): from 8 s (bands at 320 k-points) to 13 s (bands at 254 k-points) on 16 vCPUs (AMD EPYC), summing to 43 s.", "BoltzTraP2, band interpolation and Boltzmann transport (11 atoms, 3 bands, 628 irreducible k-points): 10 s on 4 vCPUs (AMD EPYC).", "Together these used 13 vCPU-minutes."]}}